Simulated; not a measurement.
{"material": "AuAl₂ on 4H-SiC(0001)", "family": "contacts to silicon carbide", "design": {"semiconductor": "4H-SiC", "face": "(0001)", "contact": "AuAl2"}, "name": "AuAl₂ on 4H-SiC(0001)", "semiconductor": "4H-SiC", "semiconductor_face": "(0001)", "contact": "AuAl2", "contact_structure": "fluorite type", "contact_space_group": "Fm-3m", "spin": "none, so any magnetic order is left out", "terminating_element": null, "segregated_element": null, "method": "Periodic cells of alternating semiconductor and contact, each with two interfaces and its own orientation of the contact, which takes the strain. The learned potential PET-MAD chose each cell's endings and arrangement. Our DFT code then relaxed all but the semiconductor's middle in r²SCAN (PAW, 480 eV). A barrier joins r²SCAN's Fermi level to the bulk's HSE06 band edges through the electrostatic potential in that middle, with spin–orbit coupling in the valence edge. It is the named face's, and the interface energy is the mean of that face's and the opposite one's. The interface energy is against the bulk semiconductor and the strained contact, whose strain energy is the learned potential's, at the chemical potentials given, which are in the middle of any range that is left free, and against the pure element for any added atoms. That with no reservoir has each cell at the potentials that favour it least, of those that the two crystals allow. A relaxation has settled once its forces are under 0.12 eV/Å and the next step promises under 0.03 eV, or once they are under 0.35 eV/Å and two steps have gained under 0.03 eV.", "check_against_measurements": {"summary": "This method failed its comparison with measurements on such contacts. Against 8 published barriers of cleanly laid or reacted contacts on bare 6H-SiC, it was 0.39 eV off (root mean square), and 0.18 eV too high on average. Seven more, on oxygen-covered 3C-SiC, were 0.71 eV too low. Over all 15, the difference between two contacts was 0.51 eV off, which is worse than the 0.41 eV of predicting none, and had the right sign in only 12 of 23 pairs that differ by 0.2 eV or more. Most compounds, and interface energies, are unchecked. The calculated gaps are 0.11 to 0.14 eV under the measured ones in Hara's thesis (Kyoto University). So these values are this method's, and aren't known to be a real contact's.", "properties": {}}, "notes": ["with one cell, the barrier is that of the arrangement found, and another search could give a different one", "on this polar face the barrier is rough, as the potential's slope in the semiconductor's middle is followed in a straight line to the face", "every interface is clean and at 0 K; the search lets the outer 3 to 4 Å of each crystal mix, which for a reactive metal can take up most or all of the contact, as that may be only 11 Å thick", "the search is short and can miss the lowest arrangement, and the barriers have no image lowering or band bending", "the k-mesh is shifted to leave out the zone's centre, so states at a band's very edge aren't sampled; a negative barrier means that the Fermi level lies in the band, and its size is rough", "VASP supplied the band edges' small steps from the k-mesh to the true extrema, and the spin–orbit shift", "the search could add or remove outer atoms, so the element that meets the contact needn't be the one that usually ends this face"], "electron_barrier_eV": 1.74, "hole_barrier_eV": 1.4, "hse06_band_gap_eV": 3.14, "interface_energy_J_per_m2": 2.01, "interface_energy_with_no_reservoir_J_per_m2": 2.16, "values_are": "means over the cells", "cells_without_a_result": 0, "barrier_standard_error_eV": 0.27, "barrier_standard_error_is": "from the 0.27 eV by which such a contact's cells usually scatter", "chemical_potentials_against_the_elements_eV": {"Si": -0.36, "C": -0.36, "Au": -0.73, "Al": -0.36}, "cells": [{"contact_face": "(111)", "contact_strains_percent": [-4.3, -4.3], "area_angstrom2": 57.4, "formula": "C63Al34Au16Si62", "electron_barrier_eV": 1.74, "hole_barrier_eV": 1.4, "interface_energy_J_per_m2": 2.01, "rough_electron_barrier_at_the_opposite_face_eV": 2.22, "k_mesh": [4, 4, 1], "largest_force_eV_per_angstrom": 0.068, "relaxation_settled": true, "thickest_mixed_layer_angstrom": 0.2, "contact_atoms": 50, "contact_atoms_over_3.6_angstrom_from_the_semiconductors": 35, "structure_from_the_learned_potential": {"lattice_angstrom": [[-1.538, 7.991, 0.0], [-6.152, -5.327, 0.0], [0.899, 3.927, 37.737]], "species": ["Au", "Au", "Au", "Au", "Al", "Al", "Al", "Al", "Al", "Al", "C", "C", "C", "C", "C", "C", "C", "Si", "Si", "Si", "Si", "Si", "Si", "Si", "C", "C", "C", "C", "C", "C", "C", "Si", "Si", "Si", "Si", "Si", "Si", "Si", "C", "C", "C", "C", "C", "C", "C", "Si", "Si", "Si", "Si", "Si", "Si", "Si", "C", "C", "C", "C", "C", "C", "C", "Si", "Si", "Si", "Si", "Si", "Si", "Si", "C", "C", "C", "C", "C", "C", "C", "Si", "Si", "Si", "Si", "Si", "Si", "Si", "C", "C", "C", "C", "C", "C", "C", "Si", "Si", "Si", "Si", "Si", "Si", "Si", "C", "C", "C", "C", "C", "C", "C", "Si", "Si", "Si", "Si", "Si", "Si", "Si", "C", "C", "C", "C", "C", "C", "C", "Si", "Si", "Si", "Si", "Si", "Si", "Si", "C", "C", "C", "C", "C", "C", "C", "Si", "Si", "Al", "Si", "Si", "Si", "Si", "Al", "Al", "Al", "Au", "Au", "Au", "Au", "Al", "Al", "Al", "Al", "Al", "Al", "Al", "Al", "Au", "Au", "Au", "Au", "Al", "Al", "Al", "Al", "Al", "Al", "Al", "Al", "Au", "Au", "Au", "Au", "Al", "Al", "Al", "Al", "Al", "Al", "Al", "Al"], "cartesian_positions_angstrom": [[-4.624, 5.327, -13.761], [-0.77, 3.999, -13.76], [-3.846, 1.332, -13.756], [-1.543, 7.988, -12.717], [-5.055, 3.071, -12.382], [-2.512, 5.498, -12.386], [-1.679, 2.088, -12.382], [-5.08, -2.501, -12.253], [-5.771, 0.306, -12.254], [-3.002, -0.488, -12.254], [-3.028, 5.33, -10.427], [-4.645, 2.702, -10.425], [-1.561, 2.616, -10.426], [-4.66, -2.651, -10.339], [-6.118, 0.028, -10.34], [-3.07, -0.048, -10.34], [-7.692, 2.662, -10.344], [-4.606, 4.466, -9.824], [-1.521, 4.415, -9.824], [-3.107, 1.768, -9.824], [-1.518, -0.906, -9.764], [-6.179, -3.566, -9.762], [-6.152, 1.801, -9.764], [-4.616, -0.89, -9.726], [-4.61, 4.449, -7.9], [-1.532, 4.427, -7.9], [-3.09, 1.772, -7.9], [-1.532, -0.898, -7.864], [-6.163, -3.556, -7.863], [-6.15, 1.784, -7.863], [-4.615, -0.89, -7.842], [-3.076, 3.549, -7.27], [-1.548, 0.884, -7.253], [-1.532, 6.206, -7.253], [-6.149, 3.559, -7.252], [-6.156, -1.781, -7.24], [-3.072, -1.78, -7.24], [-4.615, 0.891, -7.24], [-1.542, 0.887, -5.35], [-3.076, 3.551, -5.361], [-6.155, -1.776, -5.343], [-1.536, 6.212, -5.35], [-3.074, -1.779, -5.343], [-4.612, 0.89, -5.343], [-6.15, 3.554, -5.35], [-6.153, -3.553, -4.73], [-1.541, 4.438, -4.729], [-4.614, -0.889, -4.728], [-6.152, 1.776, -4.73], [-1.537, -0.89, -4.73], [-3.075, 1.778, -4.729], [-4.612, 4.437, -4.729], [-6.152, -3.552, -2.836], [-1.538, 4.44, -2.836], [-4.614, -0.888, -2.836], [-6.152, 1.776, -2.836], [-1.538, -0.888, -2.836], [-3.076, 1.776, -2.836], [-4.614, 4.44, -2.836], [-4.614, -2.664, -2.205], [-6.152, 0.0, -2.205], [-3.076, 0.0, -2.205], [-4.614, 2.664, -2.205], [0.0, 0.0, -2.205], [-1.538, 2.664, -2.205], [-3.076, 5.327, -2.205], [-4.614, -2.664, -0.312], [-6.152, 0.0, -0.312], [-3.076, 0.0, -0.312], [-4.614, 2.664, -0.312], [0.0, 0.0, -0.312], [-1.538, 2.664, -0.312], [-3.076, 5.327, -0.312], [-6.152, -3.552, 0.312], [-1.538, 4.44, 0.312], [-4.614, -0.888, 0.312], [-6.152, 1.776, 0.312], [-1.538, -0.888, 0.312], [-3.076, 1.776, 0.312], [-4.614, 4.44, 0.312], [-6.152, -3.552, 2.199], [-1.538, 4.44, 2.199], [-4.614, -0.888, 2.199], [-6.152, 1.776, 2.199], [-1.538, -0.888, 2.199], [-3.076, 1.776, 2.199], [-4.614, 4.44, 2.199], [-1.538, 0.888, 2.83], [-3.076, 3.552, 2.83], [-6.152, -1.776, 2.83], [-1.538, 6.215, 2.83], [-3.076, -1.776, 2.83], [-4.614, 0.888, 2.83], [-6.152, 3.552, 2.83], [-1.537, 0.892, 4.724], [-3.073, 3.553, 4.726], [-6.149, -1.776, 4.725], [-1.537, 6.217, 4.726], [-3.077, -1.775, 4.726], [-4.612, 0.89, 4.727], [-6.154, 3.551, 4.726], [-6.153, -3.55, 5.356], [-1.532, 4.44, 5.347], [-4.615, -0.885, 5.352], [-6.15, 1.776, 5.353], [-1.538, -0.883, 5.345], [-3.074, 1.777, 5.353], [-4.616, 4.437, 5.344], [-4.617, 4.437, 7.228], [-1.536, -0.88, 7.228], [-1.529, 4.439, 7.234], [-4.621, -0.88, 7.246], [-3.073, 1.773, 7.247], [-6.146, 1.778, 7.248], [-6.155, -3.549, 7.251], [-3.073, 5.328, 7.833], [-4.611, -2.656, 7.873], [-3.077, -0.006, 7.873], [-4.607, 2.665, 7.876], [-7.684, 2.661, 7.88], [-1.545, 2.671, 7.889], [-6.157, 0.007, 7.89], [-3.073, 5.328, 9.691], [-4.565, -2.629, 9.75], [-1.531, 7.93, 9.764], [-3.076, -0.016, 9.776], [-1.604, 2.708, 9.781], [-4.604, 2.668, 9.784], [-6.168, 0.006, 9.816], [-4.592, 4.476, 10.343], [-1.522, -0.927, 10.354], [-6.16, -3.546, 10.375], [-1.592, 4.451, 10.413], [-4.638, -0.905, 10.414], [-3.058, 1.749, 10.414], [-6.143, 1.812, 10.428], [-4.49, 0.868, 12.504], [-2.418, 6.952, 12.733], [-4.742, 4.862, 12.756], [-2.05, 4.298, 12.866], [-5.174, -1.44, 13.033], [-2.153, 1.384, 13.048], [-6.155, 2.559, 13.102], [-6.037, -3.582, 14.099], [-3.017, -0.797, 14.238], [-6.638, 0.342, 14.252], [-3.791, 2.926, 14.269], [-5.237, -1.425, 15.815], [-2.163, 1.313, 15.817], [-6.079, 2.61, 15.813], [-2.949, 5.255, 15.478], [-6.031, -3.602, 16.77], [-2.905, -0.967, 16.75], [-6.814, 0.356, 16.775], [-3.748, 3.073, 16.796], [-4.487, 0.816, 17.753], [-1.437, 3.485, 17.783], [-3.73, -3.149, 17.787], [-0.622, -0.505, 17.777], [-6.036, -3.628, 19.4], [-2.914, -0.944, 19.386], [-6.818, 0.38, 19.393], [-3.733, 3.06, 19.418], [-0.632, -0.508, 20.409], [-3.717, -3.159, 20.413], [-1.432, 3.476, 20.412], [-4.487, 0.834, 20.374], [-5.267, -1.381, 21.198], [-2.199, 1.266, 21.411], [-6.005, 2.611, 21.41], [-2.954, 5.255, 21.416], [-0.642, -0.51, 23.02], [-3.904, -2.923, 23.036], [-1.122, 3.526, 23.029], [-4.606, 0.564, 23.01]]}, "structure_relaxed_in_r2scan": {"lattice_angstrom": [[-1.538, 7.991, 0.0], [-6.152, -5.327, 0.0], [0.894, 3.921, 37.78]], "species": ["Au", "Au", "Au", "Au", "Al", "Al", "Al", "Al", "Al", "Al", "C", "C", "C", "C", "C", "C", "C", "Si", "Si", "Si", "Si", "Si", "Si", "Si", "C", "C", "C", "C", "C", "C", "C", "Si", "Si", "Si", "Si", "Si", "Si", "Si", "C", "C", "C", "C", "C", "C", "C", "Si", "Si", "Si", "Si", "Si", "Si", "Si", "C", "C", "C", "C", "C", "C", "C", "Si", "Si", "Si", "Si", "Si", "Si", "Si", "C", "C", "C", "C", "C", "C", "C", "Si", "Si", "Si", "Si", "Si", "Si", "Si", "C", "C", "C", "C", "C", "C", "C", "Si", "Si", "Si", "Si", "Si", "Si", "Si", "C", "C", "C", "C", "C", "C", "C", "Si", "Si", "Si", "Si", "Si", "Si", "Si", "C", "C", "C", "C", "C", "C", "C", "Si", "Si", "Si", "Si", "Si", "Si", "Si", "C", "C", "C", "C", "C", "C", "C", "Si", "Si", "Al", "Si", "Si", "Si", "Si", "Al", "Al", "Al", "Au", "Au", "Au", "Au", "Al", "Al", "Al", "Al", "Al", "Al", "Al", "Al", "Au", "Au", "Au", "Au", "Al", "Al", "Al", "Al", "Al", "Al", "Al", "Al", "Au", "Au", "Au", "Au", "Al", "Al", "Al", "Al", "Al", "Al", "Al", "Al"], "cartesian_positions_angstrom": [[-4.634, 5.31, -13.823], [-0.76, 3.992, -13.795], [-3.841, 1.317, -13.803], [-1.544, 7.972, -12.693], [-5.026, 3.045, -12.358], [-2.553, 5.439, -12.375], [-1.652, 2.118, -12.349], [-5.038, -2.515, -12.249], [-5.782, 0.278, -12.241], [-2.998, -0.455, -12.242], [-3.035, 5.328, -10.419], [-4.633, 2.697, -10.415], [-1.559, 2.626, -10.409], [-4.657, -2.654, -10.331], [-6.12, 0.034, -10.332], [-3.063, -0.044, -10.331], [-7.689, 2.666, -10.359], [-4.606, 4.462, -9.804], [-1.523, 4.421, -9.804], [-3.1, 1.77, -9.801], [-1.515, -0.909, -9.758], [-6.178, -3.559, -9.754], [-6.145, 1.804, -9.757], [-4.614, -0.89, -9.719], [-4.61, 4.452, -7.892], [-1.531, 4.432, -7.892], [-3.09, 1.773, -7.89], [-1.528, -0.894, -7.864], [-6.164, -3.556, -7.861], [-6.153, 1.789, -7.863], [-4.615, -0.887, -7.84], [-3.077, 3.552, -7.263], [-1.547, 0.886, -7.248], [-1.533, 6.211, -7.248], [-6.151, 3.562, -7.248], [-6.157, -1.778, -7.239], [-3.072, -1.776, -7.239], [-4.617, 0.894, -7.239], [-1.543, 0.888, -5.348], [-3.076, 3.552, -5.357], [-6.155, -1.776, -5.343], [-1.536, 6.213, -5.348], [-3.075, -1.776, -5.343], [-4.615, 0.891, -5.343], [-6.151, 3.556, -5.348], [-6.154, -3.551, -4.728], [-1.54, 4.439, -4.727], [-4.615, -0.888, -4.727], [-6.152, 1.778, -4.728], [-1.538, -0.888, -4.728], [-3.077, 1.778, -4.727], [-4.613, 4.44, -4.727], [-6.152, -3.552, -2.836], [-1.538, 4.44, -2.836], [-4.614, -0.888, -2.836], [-6.152, 1.776, -2.836], [-1.538, -0.888, -2.836], [-3.076, 1.776, -2.836], [-4.614, 4.44, -2.836], [-4.614, -2.664, -2.205], [-6.152, 0.0, -2.205], [-3.076, 0.0, -2.205], [-4.614, 2.664, -2.205], [0.0, 0.0, -2.205], [-1.538, 2.664, -2.205], [-3.076, 5.327, -2.205], [-4.614, -2.664, -0.312], [-6.152, 0.0, -0.312], [-3.076, 0.0, -0.312], [-4.614, 2.664, -0.312], [0.0, 0.0, -0.312], [-1.538, 2.664, -0.312], [-3.076, 5.327, -0.312], [-6.152, -3.552, 0.312], [-1.538, 4.44, 0.312], [-4.614, -0.888, 0.312], [-6.152, 1.776, 0.312], [-1.538, -0.888, 0.312], [-3.076, 1.776, 0.312], [-4.614, 4.44, 0.312], [-6.152, -3.552, 2.199], [-1.538, 4.44, 2.199], [-4.614, -0.888, 2.199], [-6.152, 1.776, 2.199], [-1.538, -0.888, 2.199], [-3.076, 1.776, 2.199], [-4.614, 4.44, 2.199], [-1.538, 0.888, 2.83], [-3.076, 3.552, 2.83], [-6.152, -1.776, 2.83], [-1.538, 6.215, 2.83], [-3.076, -1.776, 2.83], [-4.614, 0.888, 2.83], [-6.152, 3.552, 2.83], [-1.539, 0.892, 4.724], [-3.075, 3.553, 4.725], [-6.15, -1.775, 4.726], [-1.538, 6.217, 4.725], [-3.079, -1.773, 4.725], [-4.614, 0.89, 4.724], [-6.156, 3.551, 4.727], [-6.154, -3.549, 5.356], [-1.534, 4.441, 5.345], [-4.617, -0.882, 5.35], [-6.151, 1.774, 5.349], [-1.54, -0.883, 5.341], [-3.076, 1.778, 5.348], [-4.616, 4.44, 5.34], [-4.617, 4.441, 7.22], [-1.541, -0.882, 7.224], [-1.533, 4.443, 7.232], [-4.623, -0.875, 7.243], [-3.078, 1.776, 7.241], [-6.148, 1.774, 7.241], [-6.157, -3.546, 7.256], [-3.075, 5.33, 7.838], [-4.606, -2.65, 7.864], [-3.079, -0.004, 7.87], [-4.612, 2.67, 7.862], [-7.687, 2.653, 7.866], [-1.553, 2.676, 7.881], [-6.161, 0.007, 7.893], [-3.076, 5.326, 9.697], [-4.556, -2.623, 9.74], [-1.539, 7.917, 9.748], [-3.08, -0.011, 9.777], [-1.61, 2.711, 9.785], [-4.615, 2.674, 9.768], [-6.169, 0.004, 9.831], [-4.593, 4.473, 10.35], [-1.534, -0.928, 10.362], [-6.153, -3.55, 10.262], [-1.596, 4.456, 10.418], [-4.634, -0.908, 10.421], [-3.074, 1.759, 10.378], [-6.148, 1.817, 10.406], [-4.432, 0.923, 12.446], [-2.437, 6.955, 12.713], [-4.727, 4.815, 12.758], [-2.075, 4.291, 12.857], [-5.102, -1.4, 13.067], [-2.115, 1.357, 13.232], [-6.173, 2.543, 13.136], [-5.969, -3.538, 14.155], [-2.977, -0.837, 14.298], [-6.663, 0.323, 14.254], [-3.798, 2.936, 14.319], [-5.232, -1.411, 15.836], [-2.157, 1.304, 15.894], [-6.083, 2.596, 15.837], [-2.961, 5.212, 15.528], [-6.01, -3.587, 16.788], [-2.916, -0.963, 16.81], [-6.817, 0.358, 16.796], [-3.755, 3.055, 16.894], [-4.502, 0.798, 17.802], [-1.434, 3.493, 17.806], [-3.721, -3.134, 17.833], [-0.618, -0.494, 17.781], [-6.034, -3.641, 19.426], [-2.907, -0.963, 19.42], [-6.831, 0.365, 19.418], [-3.737, 3.05, 19.507], [-0.623, -0.514, 20.411], [-3.728, -3.159, 20.46], [-1.423, 3.464, 20.433], [-4.503, 0.795, 20.381], [-5.273, -1.387, 21.266], [-2.21, 1.252, 21.399], [-5.998, 2.59, 21.426], [-2.941, 5.262, 21.418], [-0.632, -0.514, 23.021], [-3.926, -2.932, 23.091], [-1.122, 3.492, 23.064], [-4.604, 0.59, 23.051]]}}], "notes_on_the_results": {"notes": ["the search could add or remove atoms at the chemical potentials given, as if from a reservoir, and the interface energy includes what that gained; had the two crystals been their only source, with pure elements left over, the same cells would give 2.16 J/m², or less if those elements reacted in turn"]}, "run_times": ["structure search with the learned potential PET-MAD (175 atoms): 664 s on 16 vCPUs (Intel Xeon).", "r²SCAN relaxation in our DFT code (175 atoms): 116 s on 16 vCPUs (AMD EPYC).", "r²SCAN single point in our DFT code (175 atoms): 382 s on 16 vCPUs (AMD EPYC)."]}